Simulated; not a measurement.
{"formula": "Y5AgAu4", "space_group": "P4/mmm", "property": "relaxed structure and formation energy", "method": {"name": "r²SCAN", "program": "our DFT code", "known_error": "On alloys and other crystals with few anions or none in our tests, it missed measured formation enthalpies by 0.05 eV per atom and volumes by 1.5% on average. Its competing phases and elements may have used any of our builds. Put on one zero, their energies agreed within 0.13 meV per atom in nine of ten, but about one magnetic run in fifty ended in another state."}, "notes": ["A learned potential took the relaxation's first steps, and DFT finished it. No distortion of lower symmetry was looked for, except any that an order of spins or orbitals brings, so the crystal may be unstable against one.", "The values with spin–orbit coupling rest on a further run, with no atom moved. All the others leave it out. In our tests on six compounds, our DFT code and VASP differed by 0.01 eV per atom on average in the coupling's effect on the formation energy.", "The hull is built from a list of measured and predicted phases of these elements, in the same method. Most of those were relaxed by a learned potential and then loosely by DFT, which in a few left the potential's cell as it was.", "In our tests the cohesive energies of 22 transition metals missed by 0.4 eV per atom on average, and a compound carries its elements' errors in proportion.", "The states at the Fermi level are averaged over about 0.1 eV.", "A label such as Y1 counts that element's sites, in the structure's order.", "The formation energy is relative to hcp Y (ferromagnetic in r²SCAN, unlike the real metal; the moments lower that metal by about 40 meV per Y atom), fcc Ag and fcc Au.", "Our list of phases has no other structure of this formula, so none was compared."], "structure": {"cell": {"a": 3.597, "c": 17.937}, "sites": [["Y", "1a", 0, 0, 0], ["Y", "2g", 0, 0, 0.1986], ["Y", "2g", 0, 0, 0.3968], ["Ag", "1d", 0.5, 0.5, 0.5], ["Au", "2h", 0.5, 0.5, 0.0999], ["Au", "2h", 0.5, 0.5, 0.3005]], "relaxed_in": "r²SCAN", "before_relaxation": {"source": "a calculated one from the Alexandria database", "space_group": "P4/mmm", "cell": {"a": 3.587, "c": 18.33}, "sites": [["Y", "1a", 0, 0, 0], ["Y", "2g", 0, 0, 0.1989], ["Y", "2g", 0, 0, 0.3971], ["Ag", "1d", 0.5, 0.5, 0.5], ["Au", "2h", 0.5, 0.5, 0.0997], ["Au", "2h", 0.5, 0.5, 0.3002]]}}, "values": {"formation_energy_eV_per_atom": -0.801, "energy_above_hull_meV_per_atom": 29, "cohesive_energy_eV_per_atom": 4.52, "band_gap_eV": 0.0, "states_at_fermi_level_per_eV_per_atom": 0.52, "unenhanced_sommerfeld_coefficient_mJ_per_K2_per_mol_of_atoms": 1.22, "density_g_per_cm3": 9.59, "volume_Å3_per_atom": 23.21, "magnetic_order": "none", "formation_energy_with_spin_orbit_eV_per_atom": -0.825, "band_gap_with_spin_orbit_eV": 0.0, "states_at_fermi_level_with_spin_orbit_per_eV_per_atom": 0.48, "dimensions_of_bonding": 3, "is_polar": false, "nearest_neighbours_Å": {"Y–Au": 3.07, "Y–Ag": 3.15}, "neighbours": {"Y1": "8 Au at 3.11 Å and 6 Y (2 at 3.56 and 4 at 3.60 Å)", "Y2": "8 Au (4 at 3.10 and 4 at 3.13 Å) and 6 Y (1 at 3.55, 1 at 3.56 and 4 at 3.60 Å)", "Y3": "4 Au at 3.07 Å, 4 Ag at 3.15 Å and 6 Y (1 at 3.55, 4 at 3.60 and 1 at 3.70 Å)", "Ag": "8 Y at 3.15 Å, 2 Au at 3.58 Å and 4 Ag at 3.60 Å", "Au1": "8 Y (4 at 3.10 and 4 at 3.11 Å) and 6 Au (1 at 3.59 and 5 at 3.60 Å)", "Au2": "8 Y (4 at 3.07 and 4 at 3.13 Å), 1 Ag at 3.58 Å and 5 Au at 3.60 Å"}, "lowest_mixture_of_other_formulas": [{"formula": "YAu", "space_group": "Cmcm", "share_of_atoms": 0.8, "formation_energy_eV_per_atom": -0.957, "structure_is_from": "the Materials Project"}, {"formula": "YAg", "space_group": "Pm-3m", "share_of_atoms": 0.2, "formation_energy_eV_per_atom": -0.323, "structure_is_from": "the Materials Project"}], "energy_above_that_mixture_meV_per_atom": 29}, "notes_on_the_results": {"notes": ["No lower state came from starting with parallel spins."]}, "run_times": {"relaxation_and_ground_state": ["The learned potential PET-MAD, first guess at the structure, which DFT may not use (10 atoms): 9 s on 4 vCPUs (AMD EPYC).", "Our DFT code, r²SCAN single point, 5 runs (10 atoms): from 11 s (144 k-points, light settings) to 25 s (392 k-points) on 4 vCPUs (AMD EPYC), summing to 87 s.", "Our DFT code, r²SCAN relaxation, 2 runs (10 atoms, 4 steps): 10 s (162 k-points) and 14 s (392 k-points) on 16 vCPUs (AMD EPYC).", "Our DFT code, r²SCAN single point with band energies (10 atoms, 256 k-points, bands at 124 k-points): 10 s on 16 vCPUs (AMD EPYC).", "Our DFT code, r²SCAN single point with density of states (10 atoms, 98 k-points, 784-point k-mesh for the density of states): 25 s on 4 vCPUs (AMD EPYC).", "Our DFT code, r²SCAN+SOC single point with density of states (10 atoms, 98 k-points, 784-point k-mesh for the density of states): 25 s on 16 vCPUs (AMD EPYC).", "Together these used 24 vCPU-minutes."]}}